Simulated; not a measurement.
{"title": "Selective deposition: binding and first reactions of HfCpCl₃ [trichloro(cyclopentadienyl)hafnium] on amorphous MoO₃ with 4.1 OH per nm² (a model of molybdenum's native oxide)", "notation": "A star marks what is bound to the surface. Cp is cyclopentadienyl.", "series": [{"series": "Selective deposition: HfCpCl₃ [trichloro(cyclopentadienyl)hafnium] on each surface", "what_changes": "the surface"}, {"series": "Selective deposition: each precursor on amorphous MoO₃ with 4.1 OH per nm² (a model of molybdenum's native oxide)", "what_changes": "the precursor"}], "method": {"slab": "The slab is a free film of fixed area, which a learned potential quenched from the melt, gave three split water molecules on top, and annealed. r²SCAN+rVV10 then relaxed it, and found no lower form in three anneals of 2 ps from 600 K. Its lower part is held, and its back is bare. For this record DFT relaxed all but the 43 held atoms of the slab's 105 (Mo₂₄H₆O₇₅), in a periodic cell of 13.00 by 13.00 Å at 120° (1.46 nm²) that is 32.5 Å high.", "dft": "Plane-wave PAW DFT, with a cutoff of 540 eV (around which the plane waves fade out), the Γ point alone, Gaussian smearing of 0.01 eV and a dipole correction. Each gas is one molecule in a box, at the same cutoff. Structures were converged on r²SCAN+rVV10's own forces, to 0.03 eV/Å unless a doubt says otherwise, by our optimiser, in which a learned potential only chooses the next point. Each energy is then a single point with a search for lower electronic states, magnetic ones included. The values in HSE06-D3(BJ), optB88-vdW, rev-vdW-DF2 and ωB97M-V are such single points on r²SCAN+rVV10's structures, and not those methods' own minima or saddles. ωB97M-V was run only where r²SCAN+rVV10 gives the slab a gap of over 1.2 eV in all the states concerned.", "search_for_poses": "Poses of the whole molecule were proposed by the learned potential PET-MAD-S 1.6.0 and another learned potential, from 240 starts and by brief heating. DFT relaxed 6 of the lowest. The bound state is the lowest that stayed whole, of those and of the reactions' own starts, and a lower one may exist.", "search_for_reactions": "The sorts of reaction were chosen by rule, from the molecule's groups and the face's sites. Each was searched with the potential PET-MAD (PET-MAD-S 1.6, learned from r²SCAN without spin), with D3(BJ) added, from many docked starts at a few sites of each kind and from the lowest poses, by climbing from half-made bonds and by driving them. A second search with a learned potential proposed further paths. DFT followed the likeliest paths of the likeliest sorts, going by their tops and by how firmly their products are held. A product is its own path's, where one was joined, and a lower one may lie at another site. A saddle has a negative curvature in DFT, and was followed down on both sides. No barrier was searched for between the gas, the bound state and a path's own start. A lower path, or another reaction altogether, may exist.", "warnings": "The optimiser's points go through the program's interface for dynamics, which can warn of a trajectory's energy whenever the search jumps to an unrelated structure. A real change of electronic state at a given structure shows against its single point, and is then listed as a doubt.", "states": "All of these are r²SCAN+rVV10's, unless a key names another method. An atom's number is its place in the cell, and a bonded neighbour is any atom within about 1.3 times the sum of the covalent radii, which at a saddle can be a mere contact. Energies count from the surface before the step, with any arriving gas far away. An imaginary wavenumber is from DFT's curvature along a direction that the optimiser's model gave, so its size is a lower limit. A slab's gap and edges are those of the whole thin slab at its k-points, surface states and underside included, so they aren't the material's own. Where a molecule has no bound empty level, its LUMO is a state of its box. The dipole is the whole cell's, and is positive where its positive end is on top. Lists of vibrations hold the other atoms still, and so can give a smaller imaginary one. Positions are those of the molecule and the atoms that hold it, with the vacuum along +z."}, "known_errors": ["This method's transition states missed our check against measurements: r²SCAN+rVV10 put 18 of 19, mostly of small molecules on silicon and metals, lower against the gas than experiments do, and was off by 0.38 eV on average (76% of their mean size, or 3.7 decades in a rate at 250 °C), and rev-vdW-DF2 by 0.30 eV (59%). A second check judged r²SCAN+rVV10's mean errors by pass marks that we fixed beforehand. Its measurements are mostly of small molecules, and its desorptions mostly of weakly bound ones, near 200 K. The 55 free-energy barriers to desorption from metals were 22% off, mostly too high, which passes, but is no better than guessing one value for all (rev-vdW-DF2 was 30% off, mostly too low, and misses). Without Au and Ag r²SCAN+rVV10's error is 32%, which would miss. The 31 on bare oxides and graphite were 18% off, which passes (rev-vdW-DF2 was 29% off, and misses). The 20 prefactors of desorption were 1.5 decades off, mostly too high, which only just passes, but is no better than guessing one value for all. The 16 free-energy barriers to a first reaction on metals were 26% off, mostly too low, which misses (rev-vdW-DF2 was 26% off, mostly too low, and misses). The 14 free-energy barriers to a layer's decomposition on metals were 51% off, mostly too high, which misses, and is no better than guessing one value for all (rev-vdW-DF2 was 50% off, and misses). The worst was four times too high, in a perfect layer that left its fragments no free site, and 3 more layers gave no value. The 10 chances that a precursor reacts at a collision were 4.2 decades off, too high in 8, which misses, and is no better than guessing one value for all (rev-vdW-DF2 was 4.0 decades off, too high in 8, and misses). About half of those references are our estimates from the dose that saturates a face, whereas the calculation is for its best site. The 12 chances that H₂ or CH₄ reacts at a collision with a metal were 1.6 decades off, too high in 12, which passes (rev-vdW-DF2 was 1.0 decades off, too high in 10, and passes). The 43 full layers' densities were 27% off, which misses. On metals the outcome was right for 42 of 43 molecules that react on heating, and 18 of 27 that leave whole, which misses. Another 5 of its slowest cases hadn't ended. No rate was checked for a precursor of Mo, Ru or Hf, on a native oxide, or for any precursor on a layer.", "In r²SCAN+rVV10, 39 bound states moved by 0.02 eV on average (1% of the binding), and by 0.2 eV at most. The tops of 34 fastest reactions moved by 0.11 eV (11% of the barrier): four were lower by 0.1 to 0.5 eV, and three were higher, the worst by 0.8 and 1.2 eV. Once a slower reaction's top fell by 0.5 eV, which made it the fastest. Both searches share their potentials and their rules for sites, so they can miss the same path.", "Outside the rates, energies are electronic ones, extrapolated to no smearing, with no zero-point, thermal or entropy terms and no spin–orbit coupling. They hold for this slab and coverage, and the slab's size wasn't varied for this case.", "The face is one ideal slab, without steps, defects or impurities other than any that its description names, and it carries one such molecule in each cell.", "These are calculated steps on ideal slabs, and no forecast of whether or where a film grows, even where the methods agree. A rule that we built on such steps called 22 of 50 published cases of selective deposition rightly (44%), where always saying “no selectivity” gets 25."], "doubts": ["This is one patch of 1.5 nm² of one glass, whose sites differ from each other and from other patches'. It has a hollow about 5 Å deep. All of its Mo is Mo(VI), where a real native oxide has lower oxides and the metal beneath it, which can take or give electrons.", "Some of these results are doubtful; see the notes after them."], "binding": {"value": {"quantity": "adsorption energy, which is negative where it binds. With its sign turned it's the barrier to desorption, if none lies in the way of adsorption", "eV": {"r²SCAN+rVV10": -1.13, "HSE06-D3(BJ)": -0.88, "optB88-vdW": -1.21, "rev-vdW-DF2": -0.95}, "agreement": "The slab's 4 methods with dispersion agree on the sign, and span 0.33 eV, or 29% of r²SCAN+rVV10's value."}, "relaxed_poses_above_the_lowest_in_r²SCAN+rVV10_eV": "0.00, 0.00, 0.08, 0.09, 0.09, 0.26. These are the relaxations' own energies, before any search for a lower magnetic state.", "held_by": "1 bond between its Hf and the face's O and 2 hydrogen bonds between its Cl and the face's H", "shortest_distances_Å": {"its Hf to the face's O": 2.19, "its Cl to the face's H": 2.13}, "its_most_stretched_bond": "Hf–Cl, by 9%", "states": {"the surface alone": {"bonded_neighbours_Å": {"O38": "Mo73 1.67", "H104": "O103 0.98"}, "bader_charges_e": {"O38": -0.72, "H104": 0.63}, "gap_eV": {"r²SCAN+rVV10": 2.29, "HSE06-D3(BJ)": 3.31}, "band_edges_from_the_vacuum_eV": {"r²SCAN+rVV10": {"highest_filled": -8.36, "lowest_empty": -6.07}, "HSE06-D3(BJ)": {"highest_filled": -9.15, "lowest_empty": -5.84}}, "dipole_e_Å": 0.27}, "the free molecule": {"bonded_neighbours_Å": {"Hf106": "Cl119 2.33, Cl117 2.33, Cl118 2.33, C107 2.47, C110 2.48, C109 2.48, C108 2.48, C111 2.48", "Cl118": "Hf106 2.33"}, "bader_charges_e": {"Hf106": 2.33, "Cl118": -0.63}, "homo_lumo_gap_eV": {"r²SCAN+rVV10": 4.69, "HSE06-D3(BJ)": 5.51}}, "the bound molecule": {"bonded_neighbours_Å": {"O38": "Mo73 1.72, Hf106 2.19", "H104": "O103 0.98", "Hf106": "O38 2.19, Cl117 2.36, Cl119 2.36, Cl118 2.54, C107 2.46, C111 2.47, C108 2.48, C110 2.49, C109 2.50", "Cl118": "Hf106 2.54"}, "bader_charges_e": {"O38": -0.92, "H104": 0.62, "Hf106": 2.39, "Cl118": -0.69, "sum over the atoms from the gas": 0.11}, "gap_eV": {"r²SCAN+rVV10": 0.88, "HSE06-D3(BJ)": 1.52}, "dipole_e_Å": -0.06}}, "vibrations": {"method": "r²SCAN+rVV10, harmonic, with imaginary wavenumbers written as negative", "moving_atoms": "C5H6Cl3HfO", "zero_point_energy_less_the_reactants_eV": 0.02, "wavenumbers_per_cm": [3341, 3252, 3239, 3236, 3226, 3216, 1466, 1460, 1387, 1385, 1282, 1149, 1087, 1081, 1037, 1034, 1029, 936, 926, 877, 861, 858, 849, 838, 830, 621, 619, 478, 357, 343, 335, 309, 296, 277, 267, 251, 149, 137, 135, 116, 108, 86, 75, 74, 59, 42, 29, 18]}, "positions_Å": "O38 4.73 9.28 17.41; Mo73 4.88 10.57 16.28; O103 9.44 6.83 16.47; H104 8.52 6.98 16.77; Hf106 4.56 7.85 19.07; C107 2.95 6.02 19.42; C108 2.18 7.18 19.16; C109 2.41 7.57 17.82; C110 3.34 6.66 17.26; C111 3.67 5.70 18.24; H112 3.01 5.50 20.36; H113 1.55 7.69 19.87; H114 1.98 8.43 17.33; H115 3.73 6.69 16.25; H116 4.37 4.89 18.13; Cl117 5.55 6.98 21.02; Cl118 6.79 7.38 17.94; Cl119 3.85 9.84 20.12"}, "notes_on_the_binding": ["HSE06-D3(BJ)'s values are less sure, since the program warned of the surface alone and the bound molecule (dispersion reference change)."], "reactions": [{"sort": "exchange of its Cl with the face's O–H", "equation": "O–H* + HfCpCl₃ → O–Hf(C₅H₅)Cl₂* + HCl", "reacting_bonds": {"where_the_path's_search_began": "at an O atom bonded to one Mo, with the proton of a neighbour, an OH bonded to one Mo", "bonds_to_form": ["H105–Cl119", "Hf106–O14"], "bonds_to_break": ["O8–H105"], "bonds_free_to_break_or_stay": ["Hf106–Cl119"]}, "outcome": "One saddle was found on the path.", "values": [{"quantity": "barrier, from the bound molecule to the highest saddle", "eV": {"r²SCAN+rVV10": 0.6, "HSE06-D3(BJ)": 0.48, "optB88-vdW": 0.59, "rev-vdW-DF2": 0.55}, "agreement": "The slab's 4 methods with dispersion span 0.12 eV, or 20% of r²SCAN+rVV10's value."}, {"quantity": "energy of the highest saddle, from the reactants apart", "eV": {"r²SCAN+rVV10": -0.53, "HSE06-D3(BJ)": -0.4, "optB88-vdW": -0.61, "rev-vdW-DF2": -0.4}, "agreement": "The slab's 4 methods with dispersion agree on the sign, and span 0.21 eV, or 40% of r²SCAN+rVV10's value."}, {"quantity": "reaction energy with all the products on the surface, from the reactants apart", "eV": {"r²SCAN+rVV10": -0.6, "HSE06-D3(BJ)": -0.47, "optB88-vdW": -0.7, "rev-vdW-DF2": -0.47}, "agreement": "The slab's 4 methods with dispersion agree on the sign, and span 0.23 eV, or 38% of r²SCAN+rVV10's value."}, {"quantity": "reaction energy with the by-product in the gas, from the reactants apart", "eV": {"r²SCAN+rVV10": 0.01, "HSE06-D3(BJ)": 0.1, "optB88-vdW": -0.09, "rev-vdW-DF2": 0.05}, "agreement": "The slab's 4 methods with dispersion disagree on the sign, and span 0.19 eV."}, {"quantity": "desorption energy of the by-product, which includes the surface's relaxation afterwards, with no barrier searched for", "eV": {"r²SCAN+rVV10": 0.61, "HSE06-D3(BJ)": 0.57, "optB88-vdW": 0.6, "rev-vdW-DF2": 0.52}, "agreement": "The slab's 4 methods with dispersion agree on the sign, and span 0.09 eV, or 15% of r²SCAN+rVV10's value."}], "notes": ["HSE06-D3(BJ)'s values are less sure, since the program warned of the surface before the step, the path's start, the saddle, the path's end and the surface after the step (dispersion reference change)."], "states": [{"state": "the path's start", "is": "a minimum", "energy_eV": -0.69, "lengths_Å": {"H105–Cl119": 1.86, "Hf106–O14": 2.29, "O8–H105": 1.03, "Hf106–Cl119": 2.52}, "bonded_neighbours_Å": {"O8": "H105 1.03, Mo13 1.80", "O14": "Mo17 1.71, Hf106 2.29", "H105": "O8 1.03", "Hf106": "O14 2.29, O3 2.32, Cl118 2.38, Cl117 2.50, Cl119 2.52, C108 2.48, C109 2.49, C107 2.49, C110 2.50, C111 2.51", "Cl119": "Hf106 2.52"}, "bader_charges_e": {"O8": -1.03, "O14": -0.9, "H105": 0.62, "Hf106": 2.42, "Cl119": -0.62, "sum over the atoms from the gas": 0.14}, "gap_eV": {"r²SCAN+rVV10": 0.82, "HSE06-D3(BJ)": 1.46}, "dipole_e_Å": 0.46, "other_bonds_since_the_reactants": "O3–Hf106 formed"}, {"state": "the saddle", "is": "a saddle", "energy_eV": -0.53, "lengths_Å": {"H105–Cl119": 1.31, "Hf106–O14": 2.26, "O8–H105": 1.85, "Hf106–Cl119": 2.82}, "angles_deg": {"O8–H105–Cl119": 151, "Hf106–Cl119–H105": 103, "Cl119–Hf106–O14": 71}, "imaginary_wavenumber_per_cm": 132, "bonded_neighbours_Å": {"O8": "Mo13 1.70", "O14": "Mo17 1.72, Hf106 2.26", "H105": "Cl119 1.31", "Hf106": "O3 2.11, O14 2.26, Cl118 2.41, Cl117 2.44, Cl119 2.82, C107 2.47, C108 2.49, C111 2.50, C110 2.52, C109 2.52", "Cl119": "H105 1.31, Hf106 2.82"}, "bader_charges_e": {"O8": -0.83, "O14": -0.91, "H105": 0.4, "Hf106": 2.44, "Cl119": -0.36}, "gap_eV": {"r²SCAN+rVV10": 1.01, "HSE06-D3(BJ)": 1.69}, "dipole_e_Å": 0.64, "other_bonds_since_the_reactants": "O3–Hf106 formed"}, {"state": "the path's end", "is": "a minimum", "energy_eV": -0.6, "lengths_Å": {"H105–Cl119": 1.34, "Hf106–O14": 2.27, "O8–H105": 2.54, "Hf106–Cl119": 2.83}, "bonded_neighbours_Å": {"O8": "Mo13 1.68", "O14": "Mo17 1.71, Hf106 2.27", "H105": "Cl119 1.34", "Hf106": "O3 2.09, O14 2.27, Cl118 2.41, Cl117 2.44, Cl119 2.83, C107 2.47, C108 2.49, C111 2.50, C110 2.52, C109 2.52", "Cl119": "H105 1.34, Hf106 2.83"}, "bader_charges_e": {"O8": -0.79, "O14": -0.9, "H105": 0.43, "Hf106": 2.44, "Cl119": -0.41}, "gap_eV": {"r²SCAN+rVV10": 0.95, "HSE06-D3(BJ)": 1.63}, "dipole_e_Å": 0.59, "other_bonds_since_the_reactants": "O3–Hf106 formed"}, {"state": "the surface after the step", "is": "a minimum", "lengths_Å": {"Hf106–O14": 2.26}, "bonded_neighbours_Å": {"O8": "Mo13 1.67", "O14": "Mo17 1.72, Hf106 2.26", "Hf106": "O3 2.02, O14 2.26, Cl118 2.38, Cl117 2.44, C108 2.48, C110 2.49, C107 2.50, C111 2.50, C109 2.51"}, "bader_charges_e": {"O8": -0.76, "O14": -0.91, "Hf106": 2.44}, "gap_eV": {"r²SCAN+rVV10": 1.17, "HSE06-D3(BJ)": 1.85}, "band_edges_from_the_vacuum_eV": {"r²SCAN+rVV10": {"highest_filled": -6.53, "lowest_empty": -5.35}, "HSE06-D3(BJ)": {"highest_filled": -7.0, "lowest_empty": -5.15}}, "dipole_e_Å": 0.84, "other_bonds_since_the_reactants": "O3–Hf106 formed"}, {"state": "the leaving gas", "is": "a molecule of HCl", "lengths_Å": {"H105–Cl119": 1.28}, "bonded_neighbours_Å": {"H105": "Cl119 1.28", "Cl119": "H105 1.28"}, "bader_charges_e": {"H105": 0.29, "Cl119": -0.29}, "homo_lumo_gap_eV": {"r²SCAN+rVV10": 7.77, "HSE06-D3(BJ)": 8.29}}], "vibrations_at_its_top": {"method": "r²SCAN+rVV10, harmonic, with imaginary wavenumbers written as negative", "moving_atoms": "C5H7Cl3HfO3", "zero_point_energy_less_the_reactants_eV": -0.07, "wavenumbers_per_cm": [3254, 3244, 3237, 3227, 3222, 3214, 2527, 1474, 1469, 1397, 1395, 1291, 1154, 1090, 1089, 1042, 1038, 944, 935, 920, 895, 862, 861, 857, 855, 849, 840, 781, 627, 622, 620, 571, 379, 333, 321, 309, 304, 297, 295, 291, 275, 268, 257, 189, 177, 159, 153, 126, 111, 100, 93, 74, 47, 44, 26, -22, -135]}, "positions_Å": {"the saddle": "O8 -1.88 5.07 15.52; Mo13 -3.04 4.77 16.73; O14 -1.58 7.96 17.20; Mo17 -2.68 8.43 15.97; H105 -0.19 5.32 16.23; Hf106 -0.99 6.90 19.10; C107 -0.38 6.66 21.48; C108 -1.45 5.75 21.26; C109 -0.99 4.74 20.40; C110 0.36 5.01 20.08; C111 0.74 6.19 20.77; H112 -0.43 7.56 22.08; H113 -2.45 5.85 21.65; H114 -1.57 3.92 20.01; H115 0.99 4.42 19.43; H116 1.70 6.67 20.71; Cl117 -2.79 8.29 19.96; Cl118 0.63 8.68 18.93; Cl119 0.65 5.98 16.99", "the surface after the step": "O8 -2.00 5.08 15.48; Mo13 -3.07 4.76 16.73; O14 -1.57 7.93 17.17; Mo17 -2.69 8.41 15.96; Hf106 -0.96 6.76 18.99; C107 -0.34 6.61 21.41; C108 -1.45 5.76 21.21; C109 -1.03 4.68 20.40; C110 0.32 4.89 20.05; C111 0.75 6.08 20.70; H112 -0.34 7.53 21.98; H113 -2.45 5.91 21.61; H114 -1.66 3.88 20.05; H115 0.91 4.27 19.40; H116 1.73 6.52 20.61; Cl117 -1.97 8.78 19.89; Cl118 1.03 6.92 17.69"}}, {"sort": "scission of its Hf–Cl bond", "equation": "HfCpCl₃ → Hf(C₅H₅)Cl₂* + Cl*", "outcome": "DFT joined no sound path from the reactants to the product. Nor did it find a saddle near the proposed top.", "doubts": ["Some of these results are doubtful; see the notes after them."], "values": [{"quantity": "barrier, from the bound molecule to the constrained top", "eV": {"r²SCAN+rVV10": 0.57, "HSE06-D3(BJ)": 0.23, "optB88-vdW": 0.63, "rev-vdW-DF2": 0.51}, "agreement": "The slab's 4 methods with dispersion span 0.40 eV, or 70% of r²SCAN+rVV10's value."}, {"quantity": "energy of the constrained top, from the reactants apart", "eV": {"r²SCAN+rVV10": -0.56, "HSE06-D3(BJ)": -0.65, "optB88-vdW": -0.57, "rev-vdW-DF2": -0.43}, "agreement": "The slab's 4 methods with dispersion agree on the sign, and span 0.22 eV, or 39% of r²SCAN+rVV10's value."}, {"quantity": "reaction energy with all the products on the surface, from the reactants apart", "eV": {"r²SCAN+rVV10": -1.01, "HSE06-D3(BJ)": -0.98, "optB88-vdW": -1.11, "rev-vdW-DF2": -0.87, "ωB97M-V": -0.9}, "agreement": "The slab's 5 methods with dispersion agree on the sign, and span 0.24 eV, or 24% of r²SCAN+rVV10's value."}], "notes": ["HSE06-D3(BJ)'s values are less sure, since the program warned of the surface before the step, the surface after the step and the constrained top (dispersion reference change)."], "states": [{"state": "the constrained top", "lengths_Å": {"Hf106–O3": 2.08, "Cl118–Mo13": 2.63, "Hf106–Cl118": 2.55, "O3–Mo13": 1.79}, "bonded_neighbours_Å": {"O3": "Mo13 1.79, Hf106 2.08", "Mo13": "O23 1.69, O3 1.79, O8 1.82, O35 1.99, O103 2.36, Cl118 2.63", "Hf106": "O3 2.08, Cl119 2.38, Cl117 2.42, Cl118 2.55, C109 2.49, C107 2.50, C111 2.50, C110 2.50, C108 2.52", "Cl118": "Hf106 2.55, Mo13 2.63"}, "bader_charges_e": {"O3": -1.03, "Mo13": 2.77, "Hf106": 2.38, "Cl118": -0.6}, "gap_eV": {"r²SCAN+rVV10": 0.94, "HSE06-D3(BJ)": 1.61}, "dipole_e_Å": 0.42}, {"state": "the surface after the step", "is": "a minimum", "energy_eV": -1.01, "lengths_Å": {"Hf106–O3": 2.09, "Cl117–Mo13": 2.38, "Hf106–Cl117": 4.78, "O3–Mo13": 1.77}, "bonded_neighbours_Å": {"O3": "Mo13 1.77, Hf106 2.09", "Mo13": "O23 1.67, O3 1.77, O8 1.88, O35 2.10, O103 2.46, Cl117 2.38", "Hf106": "O3 2.09, O14 2.23, Cl118 2.36, Cl119 2.37, C111 2.44, C110 2.47, C107 2.48, C109 2.50, C108 2.51", "Cl117": "Mo13 2.38"}, "bader_charges_e": {"O3": -1.03, "Mo13": 2.72, "Hf106": 2.44, "Cl117": -0.55, "sum over the atoms from the gas": 0.26}, "gap_eV": {"r²SCAN+rVV10": 1.46, "HSE06-D3(BJ)": 2.15}, "band_edges_from_the_vacuum_eV": {"r²SCAN+rVV10": {"highest_filled": -6.82, "lowest_empty": -5.35}, "HSE06-D3(BJ)": {"highest_filled": -7.29, "lowest_empty": -5.14}}, "dipole_e_Å": 0.65, "other_bonds_since_the_reactants": "O14–Hf106 formed"}], "notes_on_the_results": {"doubts": ["Its top is no saddle, but a structure on the way that stands in for one, so it's rough."]}}, {"sort": "exchange of its C₅H₅ with the face's O–H", "equation": "O–H* + HfCpCl₃ → O–HfCl₃* + CpH", "reacting_bonds": {"where_the_path's_search_began": "at an OH bonded to one Mo, with that group's own hydrogen, from a start that also touches an OH bonded to two Mo", "bonds_to_form": ["H105–C108", "Hf106–O8"], "bonds_to_break": ["O8–H105"], "pairs_that_the_search_drew_together": ["Hf106–O103"], "bonds_free_to_break_or_stay": ["Hf106–C107", "Hf106–C108", "Hf106–C109", "Hf106–C110", "Hf106–C111"]}, "outcome": "One saddle was found on the path. The product has a lower form, which a learned potential found and DFT relaxed, and the way to it wasn't calculated. DFT relaxed another start at this site to a minimum with the by-product still adsorbed, and that gives the products on the surface. No way to it was joined.", "values": [{"quantity": "barrier, from the bound molecule to the highest saddle", "eV": {"r²SCAN+rVV10": 1.49, "HSE06-D3(BJ)": 1.38, "optB88-vdW": 1.45, "rev-vdW-DF2": 1.41}, "agreement": "The slab's 4 methods with dispersion span 0.11 eV, or 7% of r²SCAN+rVV10's value."}, {"quantity": "energy of the highest saddle, from the reactants apart", "eV": {"r²SCAN+rVV10": 0.36, "HSE06-D3(BJ)": 0.5, "optB88-vdW": 0.24, "rev-vdW-DF2": 0.46}, "agreement": "The slab's 4 methods with dispersion agree on the sign, and span 0.26 eV, or 72% of r²SCAN+rVV10's value."}, {"quantity": "reaction energy with all the products on the surface, from the reactants apart", "eV": {"r²SCAN+rVV10": -0.74, "HSE06-D3(BJ)": -0.7, "optB88-vdW": -1.0, "rev-vdW-DF2": -0.67}, "agreement": "The slab's 4 methods with dispersion agree on the sign, and span 0.33 eV, or 45% of r²SCAN+rVV10's value."}, {"quantity": "reaction energy with the by-product in the gas, from the reactants apart", "eV": {"r²SCAN+rVV10": -0.06, "HSE06-D3(BJ)": -0.1, "optB88-vdW": -0.31, "rev-vdW-DF2": -0.1}, "agreement": "The slab's 4 methods with dispersion agree on the sign, and span 0.25 eV, about a value near zero."}, {"quantity": "the same, with the product in its settled form", "eV": {"r²SCAN+rVV10": -0.37, "HSE06-D3(BJ)": -0.48, "optB88-vdW": -0.58, "rev-vdW-DF2": -0.32}, "agreement": "The slab's 4 methods with dispersion agree on the sign, and span 0.26 eV, or 70% of r²SCAN+rVV10's value."}, {"quantity": "desorption energy of the by-product, which includes the surface's relaxation afterwards, with no barrier searched for", "eV": {"r²SCAN+rVV10": 0.68, "HSE06-D3(BJ)": 0.6, "optB88-vdW": 0.69, "rev-vdW-DF2": 0.57}, "agreement": "The slab's 4 methods with dispersion agree on the sign, and span 0.12 eV, or 18% of r²SCAN+rVV10's value."}], "notes": ["HSE06-D3(BJ)'s values are less sure, since the program warned of the surface before the step, the path's start, the saddle, the path's end, the surface after the step, the settled product and the products together on the surface (dispersion reference change)."], "states": [{"state": "the saddle", "is": "a saddle", "energy_eV": 0.36, "lengths_Å": {"H105–C108": 1.34, "Hf106–O8": 2.22, "O8–H105": 1.31, "Hf106–O103": 3.96, "Hf106–C107": 2.64, "Hf106–C108": 2.63, "Hf106–C109": 2.64, "Hf106–C110": 2.59, "Hf106–C111": 2.58}, "angles_deg": {"O8–H105–C108": 162, "Hf106–C108–H105": 57, "H105–O8–Hf106": 73, "C107–Hf106–O8": 80, "C108–Hf106–O8": 65, "C109–Hf106–O8": 89, "C110–Hf106–O8": 116, "C111–Hf106–O8": 110}, "imaginary_wavenumber_per_cm": 1065, "bonded_neighbours_Å": {"O8": "Mo13 1.86, Hf106 2.22", "O103": "H104 0.98, Mo17 1.98, Mo13 2.27", "H105": "C108 1.34, Hf106 2.22", "Hf106": "O14 2.20, O8 2.22, H105 2.22, Cl119 2.36, Cl117 2.39, Cl118 2.52, C111 2.58, C110 2.59, C108 2.63, C107 2.64, C109 2.64", "C107": "H112 1.08, C111 1.38, C108 1.46, Hf106 2.64", "C108": "H113 1.09, H105 1.34, C109 1.45, C107 1.46, Hf106 2.63", "C109": "H114 1.08, C110 1.38, C108 1.45, Hf106 2.64", "C110": "H115 1.08, C109 1.38, C111 1.44, Hf106 2.59", "C111": "H116 1.08, C107 1.38, C110 1.44, Hf106 2.58"}, "bader_charges_e": {"O8": -1.11, "O103": -1.19, "H105": 0.38, "Hf106": 2.48, "C107": -0.11, "C108": -0.27, "C109": -0.09, "C110": -0.12, "C111": -0.13}, "gap_eV": {"r²SCAN+rVV10": 1.29, "HSE06-D3(BJ)": 2.0}, "dipole_e_Å": 0.68, "other_bonds_since_the_reactants": "O14–Hf106 formed"}, {"state": "the surface after the step", "is": "a minimum", "lengths_Å": {"Hf106–O8": 1.98, "Hf106–O103": 3.93}, "bonded_neighbours_Å": {"O8": "Mo13 1.84, Hf106 1.98", "O103": "H104 0.98, Mo17 1.95, Mo13 2.31", "Hf106": "O8 1.98, O14 2.34, Cl117 2.32, Cl119 2.33, Cl118 2.33"}, "bader_charges_e": {"O8": -1.12, "O103": -1.18, "Hf106": 2.51}, "gap_eV": {"r²SCAN+rVV10": 2.07, "HSE06-D3(BJ)": 2.88}, "band_edges_from_the_vacuum_eV": {"r²SCAN+rVV10": {"highest_filled": -8.24, "lowest_empty": -6.17}, "HSE06-D3(BJ)": {"highest_filled": -8.85, "lowest_empty": -5.97}}, "dipole_e_Å": 0.12, "other_bonds_since_the_reactants": "O14–Hf106 formed"}, {"state": "the settled product", "bonded_neighbours_Å": {"O8": "Mo13 1.84, Hf106 2.01", "O103": "H104 0.98, Mo17 1.97, Mo13 2.27", "Hf106": "O8 2.01, O43 2.22, Cl119 2.33, Cl117 2.33, Cl118 2.34"}, "bader_charges_e": {"O8": -1.12, "O103": -1.19, "Hf106": 2.52}, "gap_eV": {"r²SCAN+rVV10": 1.73, "HSE06-D3(BJ)": 2.53}, "dipole_e_Å": 0.01}, {"state": "the products together on the surface", "bonded_neighbours_Å": {"O8": "Mo13 1.83, Hf106 2.04", "O103": "H104 0.98, Mo17 1.96, Mo13 2.32", "H105": "C108 1.09", "Hf106": "O8 2.04, O14 2.27, Cl117 2.33, Cl118 2.37, Cl119 2.41, C109 2.68", "C107": "H112 1.08, C111 1.35, C108 1.49", "C108": "H105 1.09, H113 1.10, C107 1.49, C109 1.50", "C109": "H114 1.08, C110 1.37, C108 1.50, Hf106 2.68", "C110": "H115 1.08, C109 1.37, C111 1.45", "C111": "H116 1.08, C107 1.35, C110 1.45"}, "bader_charges_e": {"O8": -1.11, "O103": -1.18, "H105": 0.07, "Hf106": 2.53, "C107": -0.02, "C108": 0.02, "C109": -0.2, "C110": -0.08, "C111": -0.01}, "gap_eV": {"r²SCAN+rVV10": 0.95, "HSE06-D3(BJ)": 1.61}, "dipole_e_Å": 0.07}]}], "rates": {"about": "Rates are by transition-state theory, from each named method's energies on r²SCAN+rVV10's structures, with a value for each temperature. The spread is the range of the methods' logarithms. rev-vdW-DF2 and optB88-vdW are close kin, so their agreement shows little. Gases are ideal, with their translation, rigid rotation, symmetry number and spin. Calculated vibrations are r²SCAN+rVV10's harmonic ones, of the whole molecule and of the surface's light atoms that it engages. A small imaginary one counts as real, and any under 50 cm⁻¹ is raised to that. Estimated vibrations come from a rule of ours, which turns a gas's rigid motions into soft vibrations and is fitted to calculated ones, so their prefactors are only typical ones. On 919 calculated states, most of them outside that fit, it misses the free energy's thermal part by 12% on average (about 13-fold in a rate at 280 °C), and by far more with bulky ligands, so it's shifted to match a like calculated state where there is one. Every site is taken to cover 0.2 nm², to match the calculated one, to ignore its neighbours and to trap each molecule that strikes it while it's empty. Desorption follows from that by detailed balance. “At once” marks a constant over kT/h, about 10¹³ s⁻¹, where this theory fails and no spread is given. A reaction's rate is how fast an unreacted site is converted for good, if that were its only reaction. A product can fall back until its by-product leaves, or until a further step uses it up, which is assumed to take a second. Only the time that a site spends unreacted is counted, so a rate can exceed that step's. The rate includes the wait for a molecule, so it can't exceed the collisions, and methods that all reach that limit may still differ on the barrier. Tunnelling, other conformers and a weakly bound molecule's free gliding are left out, so the spread isn't the whole error. These are single steps on an ideal face, and not rates of growth.", "celsius": [150, 250, 350, 450], "gas_pressure_Pa": 10, "log10_collisions_with_a_site_per_second": [4.1, 4.1, 4.1, 4.0], "the_whole_molecule": {"vibrations": "calculated", "entropy_of_adsorption_J_per_mol_K_at_250_C_and_1_bar": -198, "desorption": {"log10_prefactor_per_second_at_250_C": 18.2, "arrhenius_activation_energy_eV_at_250_C": {"r²SCAN+rVV10": 1.02, "rev-vdW-DF2": 0.83, "optB88-vdW": 1.1, "HSE06-D3(BJ)": 0.77}, "log10_rate_constant_per_second": {"r²SCAN+rVV10": [6.0, 8.4, 9.9, 11.0], "rev-vdW-DF2": [8.2, 10.2, 11.4, 12.3], "optB88-vdW": [5.1, 7.6, 9.3, 10.5], "HSE06-D3(BJ)": [9.0, 10.8, 12.0, 12.8], "spread": [3.9, 3.2, 2.7, 2.3]}}, "log10_share_of_sites_taken_if_it_did_not_react": {"r²SCAN+rVV10": [-1.9, -4.3, -5.9, -7.0], "rev-vdW-DF2": [-4.1, -6.1, -7.4, -8.3], "optB88-vdW": [-1.0, -3.6, -5.3, -6.5], "HSE06-D3(BJ)": [-4.9, -6.7, -7.9, -8.8], "spread": [3.9, 3.1, 2.6, 2.3]}}, "reactions": [{"equation": "O–H* + HfCpCl₃ → O–Hf(C₅H₅)Cl₂* + HCl", "vibrations": "calculated", "over_its_transition_state_from_the_bound_molecule": {"log10_prefactor_per_second_at_250_C": 12.4, "arrhenius_activation_energy_eV_at_250_C": {"r²SCAN+rVV10": 0.52, "rev-vdW-DF2": 0.47, "optB88-vdW": 0.51, "HSE06-D3(BJ)": 0.4}, "log10_rate_constant_per_second": {"r²SCAN+rVV10": [6.1, 7.3, 8.1, 8.7], "rev-vdW-DF2": [6.8, 7.9, 8.6, 9.1], "optB88-vdW": [6.3, 7.5, 8.2, 8.8], "HSE06-D3(BJ)": [7.7, 8.6, 9.2, 9.6], "spread": [1.6, 1.3, 1.1, 0.9]}}, "log10_reverse_rate_constant_per_second": {"r²SCAN+rVV10": [11.9, 12.1, 12.2, 12.3], "rev-vdW-DF2": [11.9, 12.0, 12.2, 12.3], "optB88-vdW": [11.8, 12.0, 12.1, 12.3], "HSE06-D3(BJ)": [12.0, 12.2, 12.3, 12.4], "spread": [0.2, 0.2, 0.2, 0.1]}, "desorption_of_its_by_product": {"log10_prefactor_per_second_at_250_C": 16.0, "arrhenius_activation_energy_eV_at_250_C": {"r²SCAN+rVV10": 0.56, "rev-vdW-DF2": 0.47, "optB88-vdW": 0.56, "HSE06-D3(BJ)": 0.52}, "log10_rate_constant_per_second": {"r²SCAN+rVV10": [9.3, 10.6, 11.5, 12.1], "rev-vdW-DF2": [10.4, 11.5, 12.2, 12.7], "optB88-vdW": [9.4, 10.7, 11.5, 12.1], "HSE06-D3(BJ)": [9.8, 11.0, 11.8, 12.4], "spread": [1.1, 0.9, 0.7, 0.6]}}, "log10_chance_that_a_colliding_molecule_reacts_before_it_leaves": {"r²SCAN+rVV10": [-2.4, -2.5, -2.6, -2.7], "rev-vdW-DF2": [-2.9, -3.0, -3.1, -3.4], "optB88-vdW": [-1.3, -1.6, -1.8, -2.1], "HSE06-D3(BJ)": [-3.6, -3.4, -3.4, -3.5], "spread": [2.3, 1.8, 1.6, 1.4]}, "log10_rate_per_site_per_second_if_it_were_the_only_reaction": {"r²SCAN+rVV10": [1.7, 1.6, 1.5, 1.3], "rev-vdW-DF2": [1.2, 1.1, 0.9, 0.7], "optB88-vdW": [2.8, 2.5, 2.3, 2.0], "HSE06-D3(BJ)": [0.6, 0.7, 0.7, 0.5], "spread": [2.2, 1.8, 1.6, 1.5]}}, {"equation": "HfCpCl₃ → Hf(C₅H₅)Cl₂* + Cl*", "note": "A constrained structure stands in for its transition state, so its rate is rough. By r²SCAN+rVV10 at 150 °C its product mostly falls back, so its rate rests on the assumed further step, and would be higher if that is quicker.", "vibrations": "calculated and estimated", "over_its_transition_state_from_the_bound_molecule": {"log10_prefactor_per_second_at_250_C": 12.4, "log10_rate_constant_per_second": {"r²SCAN+rVV10": [5.9, 7.1, 8.0, 8.6], "rev-vdW-DF2": [6.6, 7.7, 8.4, 9.0], "optB88-vdW": [5.2, 6.5, 7.5, 8.2], "HSE06-D3(BJ)": [10.0, 10.4, 10.8, 11.0], "spread": [4.8, 3.9, 3.3, 2.8]}}, "log10_rate_per_site_per_second_if_it_were_the_only_reaction": {"r²SCAN+rVV10": [-3.2, -5.4, -7.0, -8.1], "rev-vdW-DF2": [-4.8, -6.8, -8.1, -9.1], "optB88-vdW": [-2.0, -4.5, -6.2, -7.4], "HSE06-D3(BJ)": [-3.6, -5.8, -7.3, -8.3], "spread": [2.8, 2.3, 1.9, 1.7]}}, {"equation": "O–H* + HfCpCl₃ → O–HfCl₃* + CpH", "vibrations": "calculated and estimated", "over_its_transition_state_from_the_bound_molecule": {"log10_prefactor_per_second_at_250_C": 12.4, "log10_rate_constant_per_second": {"r²SCAN+rVV10": [-4.5, -1.2, 0.9, 2.5], "rev-vdW-DF2": [-3.4, -0.4, 1.6, 3.1], "optB88-vdW": [-3.9, -0.8, 1.3, 2.8], "HSE06-D3(BJ)": [-3.1, -0.1, 1.9, 3.3], "spread": [1.4, 1.1, 1.0, 0.8]}}, "log10_rate_per_site_per_second_if_it_were_the_only_reaction": {"r²SCAN+rVV10": [-6.3, -5.5, -4.9, -4.5], "rev-vdW-DF2": [-7.5, -6.5, -5.7, -5.2], "optB88-vdW": [-5.0, -4.4, -4.0, -3.7], "HSE06-D3(BJ)": [-8.0, -6.8, -6.0, -5.4], "spread": [3.0, 2.4, 2.0, 1.7]}}]}, "notes_on_the_results": {"doubts": ["D3's coefficients for Mo switch near these structures, by a step of about 0.18 eV for each such atom, so HSE06-D3(BJ)'s values are less sure."]}, "run_times": ["placing of the adsorbate's starts, by geometry alone: 4 s on 4 vCPUs (Intel Xeon).", "relaxations with a learned potential, and not DFT, 2 runs (119 atoms): 2 to 36 s each on one shared H100.", "anneals by molecular dynamics, and relaxations with a learned potential, and not DFT, 4 runs (108 to 119 atoms): 33 to 53 s each on one shared H100.", "search for poses with the learned potential PET-MAD-S 1.6.0 and D3 (119 atoms): 1,720 s on 16 vCPUs (AMD EPYC).", "r²SCAN+rVV10 relaxation, with the learned potential PET-MAD choosing the steps, 18 runs (105 to 119 atoms): 105 to 1,420 s each on 16 vCPUs (AMD EPYC, Intel Xeon).", "r²SCAN+rVV10 single point, with a search for lower electronic states, 20 runs (105 to 119 atoms): 160 to 928 s each on 16 vCPUs (AMD EPYC, Intel Xeon).", "r²SCAN+rVV10 relaxation of a molecule in the DFT code, with the learned potential PET-MAD choosing the steps, 3 runs (2 to 14 atoms): 25 to 64 s each on 8 vCPUs (AMD EPYC, Intel Xeon).", "r²SCAN+rVV10 single point of a molecule in the DFT code, with a search for lower electronic states, 3 runs (2 to 14 atoms): 52 to 105 s each on 8 vCPUs (AMD EPYC, Intel Xeon).", "search for the step's paths with the learned potential PET-MAD and D3(BJ), 3 runs (119 atoms): 3,489 to 6,967 s each on 32 vCPUs (AMD EPYC, Intel Xeon).", "first guesses at the step's saddles with the learned potential PET-MAD and D3(BJ), 3 runs (119 atoms): 382 to 507 s each on 16 vCPUs (AMD EPYC, Intel Xeon).", "searches for saddles and their ends with a learned potential, and not DFT, 9 runs (119 atoms): 30 to 429 s each on one shared H100.", "turning groups about their bonds, with no energies, 3 runs: 2 to 3 s each on 4 vCPUs (AMD EPYC, Intel Xeon).", "checks of the proposed structures with the learned potential PET-MAD and D3(BJ), 3 runs (119 atoms): 820 to 3,753 s each on 8 vCPUs (AMD EPYC).", "r²SCAN+rVV10 search for saddles and their ends in the DFT code, with the learned potential PET-MAD choosing the steps, 3 runs (119 atoms): 3,244 to 13,387 s each on 32 vCPUs (Intel Xeon).", "search for the lowest product with the learned potential PET-MAD and D3(BJ) (119 atoms): 542 s on 16 vCPUs (Intel Xeon).", "r²SCAN+rVV10 search near a path's top in the DFT code, with the learned potential PET-MAD choosing the steps (119 atoms): 492 s on 16 vCPUs (AMD EPYC).", "rev-vdW-DF2 single point, with a search for lower electronic states, 6 runs (105 to 119 atoms): 66 to 138 s each on 16 vCPUs (AMD EPYC).", "optB88-vdW single point, with a search for lower electronic states, 6 runs (105 to 119 atoms): 61 to 204 s each on 16 vCPUs (AMD EPYC, Intel Xeon).", "HSE06-D3(BJ) single point, with a search for lower electronic states, 5 runs (108 to 119 atoms): 440 to 1,800 s each on 16 vCPUs (AMD EPYC, Intel Xeon).", "rev-vdW-DF2 single point of a molecule in the DFT code, with a search for lower electronic states, 3 runs (2 to 14 atoms): 10 to 131 s each on 8 vCPUs (AMD EPYC, Intel Xeon).", "optB88-vdW single point of a molecule in the DFT code, with a search for lower electronic states, 3 runs (2 to 14 atoms): 20 to 129 s each on 8 vCPUs (Intel Xeon).", "HSE06-D3(BJ) single point of a molecule in the DFT code, with a search for lower electronic states (14 atoms): 14 s on one H100.", "ωB97M-V single point of a molecule in the DFT code, with a search for lower electronic states (14 atoms): 28 s on one H100.", "HSE06-D3(BJ) single point, with a search for lower electronic states (105 atoms): 25 s on one H100.", "ωB97M-V single point, with a search for lower electronic states, 3 runs (105 to 119 atoms): 2,383 to 4,932 s each on 16 vCPUs (AMD EPYC, Intel Xeon).", "HSE06-D3(BJ) single point of a molecule in the DFT code, with a search for lower electronic states, 2 runs (2 to 11 atoms): 10 to 81 s each on 8 vCPUs (AMD EPYC, Intel Xeon).", "rev-vdW-DF2 single points on 4 structures in the DFT code, with a search for lower electronic states, 2 runs (119 atoms): 307 to 840 s each on 16 vCPUs (AMD EPYC, Intel Xeon).", "optB88-vdW single points on 4 structures in the DFT code, with a search for lower electronic states, 2 runs (119 atoms): 388 to 611 s each on 16 vCPUs (Intel Xeon).", "HSE06-D3(BJ) single points on 4 structures in the DFT code, with a search for lower electronic states, 2 runs (119 atoms): 2,273 to 4,129 s each on 16 vCPUs (AMD EPYC, Intel Xeon).", "r²SCAN+rVV10 force constants by finite differences in the DFT code, 18 runs (105 to 119 atoms): 152 to 1,995 s each on 16 vCPUs (AMD EPYC, Intel Xeon).", "r²SCAN+rVV10 force constants by finite differences in the DFT code, 2 runs (2 to 14 atoms): 89 to 839 s each on 8 vCPUs (Intel Xeon)."]}